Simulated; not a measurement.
{"formula": "BaSnF6", "space_group": "R-3", "property": "Mössbauer parameters", "of": {"nucleus": "119Sn"}, "method": {"name": "r²SCAN", "program": "dft", "known_error": "In our tests its isomer shifts missed 27 measured ones by 0.12 mm/s on average, and its splittings were typically a quarter off, and too large for tin(II)."}, "notes": ["The parameters are for atoms at rest. The splitting has the sign of eQVzz, for the excited nucleus's tabulated quadrupole moment Q of −132 mb (Stone, IAEA, INDC(NDS)-0833, 2021).", "The isomer shift is against CaSnO₃ or SnO₂, from the density at the nucleus by a straight line that is fitted to measured shifts. How well it ranks similar crystals hasn't been tested.", "Spin–orbit coupling is left out, which can move the gradients at and beside Sn. In our tests it moved some heavy elements' by next to nothing, and Bi's in Bi₂Se₃ by over half.", "The remaining notes are on the crystal's structure and ground state.", "The gap of a halide in r²SCAN is typically 25 to 35% too narrow, by our tests."], "structure": {"cell": {"a": 7.405, "c": 7.383}, "sites": [["Ba", "3a", 0, 0, 0], ["Sn", "3b", 0, 0, 0.5], ["F", "18f", 0.0668, 0.2346, 0.6656]], "relaxed_in": "r²SCAN", "starting_structure": "a calculated one from the Materials Project"}, "values": {"sites": {"Sn": {"isomer_shift_mm_per_s": -0.27, "quadrupole_splitting_mm_per_s": 0.41, "Vzz_1e21_V_per_m2": -4.9, "asymmetry": 0, "Vzz_axis": "along c"}}}, "ground_state": {"method": "r²SCAN", "program": "dft", "energy_above_hull_meV_per_atom": 0, "magnetic_order": "none"}, "notes_on_the_results": {"notes": ["By Löwdin's projections, Sn's valence shell holds 0.71 s and 1.23 p electrons, of which the p orbital along the axis of Vzz holds 0.43 electrons, and the two across it 0.40 each on average. These counts move charge from anions to cations, so they compare only between sites with like neighbours, and to about 0.03 electron. So small an imbalance says little about the gradient. In a few test crystals an s electron was worth about +3.6 mm/s of shift, and a p electron −0.4."]}, "run_times": {"this_property": ["r²SCAN single point with electric field gradients (8 atoms, 320 k-points): 4 s on 4 vCPUs (AMD EPYC).", "r²SCAN single point (8 atoms, 320 k-points): 13 s on 4 vCPUs (Intel Xeon).", "Together these used 68 vCPU-seconds."]}}